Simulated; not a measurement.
{"formula": "YCo4In", "space_group": "F-43m", "property": "electric field gradients and quadrupole couplings", "method": {"name": "r²SCAN", "program": "dft", "known_error": "In our tests on 74 crystals, none a known magnet or with a U, 83 quadrupole couplings lay typically 10% from the measured ones, but small ones can be far off, and in four salts with nearly degenerate d orbitals Fe's Mössbauer splittings were mostly 1.6 to 3 times too large."}, "notes": ["The gradients are for atoms at rest. Vzz is the tensor's principal value of largest size. A coupling is the size of eQVzz/h, for the isotope's tabulated quadrupole moment Q (Stone, IAEA, INDC(NDS)-0833, 2021).", "Spin–orbit coupling is left out, which can move the gradients at and beside In. In our tests it moved some heavy elements' by next to nothing, and Bi's in Bi₂Se₃ by over half.", "The gradients are those of the magnetic state, whose order, uneven filling of the orbitals or slight distortion can give a site a gradient or an asymmetry that the structure's symmetry forbids. Where it makes a site's atoms differ, the largest is given. An NQR line leaves out the hyperfine field of that order, which would split it.", "The remaining notes are on the crystal's structure and ground state.", "r²SCAN puts the magnetic metals Cr, Fe and Co too low in energy beside many of their compounds, so one that has been made can seem unstable, most of all where that element is among its competing phases.", "r²SCAN can give a metal moments that are too large, or that the real one lacks, and can choose the wrong order."], "values": {"sites": {"Y": {"Vzz_1e21_V_per_m2": 0.0}, "Co": {"Vzz_1e21_V_per_m2": -2.01, "asymmetry": 0.0, "Vzz_axis": "along ⟨111⟩", "isotope": "59Co", "quadrupole_coupling_size_MHz": 20.4, "highest_NQR_line_MHz": 4.37}, "In": {"Vzz_1e21_V_per_m2": 0.0}}}, "structure": {"cell": {"a": 7.088}, "sites": [["Y", "4a", 0, 0, 0], ["Co", "16e", 0.6259, 0.6259, 0.6259], ["In", "4c", 0.25, 0.25, 0.25]], "relaxed_in": "r²SCAN", "starting_structure": "a calculated one from the Alexandria database"}, "ground_state": {"method": "r²SCAN", "program": "dft", "energy_above_hull_meV_per_atom": 115, "magnetic_order": "ferromagnetic"}, "notes_on_the_results": {"notes": ["Among the atoms of Co, Vzz lies along 4 different directions.", "By Löwdin's projections, Co's d orbitals hold 7.75 electrons, and dxy + dx²−y² − (dxz + dyz)/2 − dz² is +0.15, with z along the axis of Vzz. These counts move charge from anions to cations, so they compare only between sites with like neighbours, and to about 0.03 electron. A positive imbalance makes Vzz more positive, but uneven p orbitals, which aren't counted, often outweigh it."]}, "run_times": {"this_property": ["r²SCAN single point with electric field gradients, 2 runs (6 atoms, spin-polarised): 2.4 min (13×13×13 k-mesh) and 4.0 min (16×16×16 k-mesh) on 4 vCPUs (Intel Xeon).", "r²SCAN single point (6 atoms, 1,024 k-points, spin-polarised): 63 s on 4 vCPUs (Intel Xeon).", "Together these used 30 vCPU-minutes."]}}